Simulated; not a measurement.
{"formula": "Na2CaMgBi2", "space_group": "Pmc2_1", "property": "effective masses", "method": {"name": "r²SCAN+rVV10 without spin–orbit coupling or phonons, as the bare bands' conductivity masses, averaged over each edge's carriers at 300 K", "program": "The DFT code and BoltzTraP2 26.3.1", "known_error": "In our tests on two lead chalcogenides, of whose gaps spin–orbit coupling takes much, masses without it were about four times the measured ones or more."}, "notes": ["A carrier's mass is the harmonic mean over directions.", "The distance to the next band is the least at one k-point, among the states within 0.1 eV of the edge.", "The remaining notes are on the crystal's structure and ground state.", "The ground state's two gaps alone don't show whether spin–orbit coupling has inverted the bands.", "Without spin–orbit coupling, the gap in r²SCAN+rVV10 of a compound of Pb, Bi or Po can be far wider than the real one, as it is in PbTe and Bi₂Te₃.", "With spin–orbit coupling a gap in r²SCAN+rVV10 is usually too narrow, unless the bands are inverted, so it needn't be nearer the real one than the gap without."], "caution": "Some of these results are doubtful; see the notes after them.", "values": {"electron_mass_mₑ": 0.077, "electron_masses_by_direction_mₑ": {"along c": 0.067, "along a": 0.081, "along b": 0.085}, "electron_density_of_states_mass_mₑ": 0.071, "effective_density_of_conduction_states_at_300_K_per_cm3": 4.8e+17, "conduction_bottom_at": "Γ", "distance_to_the_next_conduction_band_eV": 0.73, "hole_mass_mₑ": 0.29, "hole_masses_by_direction_mₑ": {"along c": 0.12, "along b": 0.73, "along a": 1.5}, "hole_density_of_states_mass_mₑ": 0.54, "effective_density_of_valence_states_at_300_K_per_cm3": 1e+19, "valence_top_at": "Γ", "distance_to_the_next_valence_band_eV": 0.1}, "structure": {"cell": {"a": 4.781, "b": 9.22, "c": 7.907}, "sites": [["Na", "2a", 0, 0.1682, 0], ["Na", "2b", 0.5, 0.0806, 0.3183], ["Ca", "2a", 0, 0.4437, 0.3647], ["Mg", "2b", 0.5, 0.3126, 0.7042], ["Bi", "2a", 0, 0.159, 0.6007], ["Bi", "2b", 0.5, 0.381, 0.0794]], "relaxed_in": "r²SCAN+rVV10", "starting_structure": "a calculated one, made by putting other elements into a structure from the Materials Project or the Crystallography Open Database and relaxing it with the learned potential PET-OMat"}, "ground_state": {"method": "r²SCAN+rVV10", "program": "dft", "energy_above_hull_meV_per_atom": 0, "magnetic_order": "none"}, "notes_on_the_results": {"notes": ["Spin–orbit coupling, which is left out, takes much of HSE06's gap, so the real masses may be far from these, and even several times lighter.", "Spin–orbit coupling may invert these bands, which would make these masses false."]}, "run_times": {"this_property": ["r²SCAN+rVV10 single point with band energies, 6 runs (12 atoms, 60 k-points): from 11 s (bands at 320 k-points) to 34 s (bands at 124 k-points) on 16 vCPUs, summing to 2.2 min.", "BoltzTraP2, band interpolation and Boltzmann transport (12 atoms, 4 bands, 572 irreducible k-points): 12 s on 4 vCPUs (Intel Xeon).", "Together these used 37 vCPU-minutes."]}}